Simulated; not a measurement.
{"formula": "CsBiCl14", "space_group": "P1", "property": "Bader charges", "method": {"name": "r²SCAN+rVV10, with Bader's analysis of the density", "program": "our DFT code", "known_error": "In our tests on over 100 crystals, our DFT code's and VASP's mean charges of an element differed by 0.01 e in the median, and by about 0.3 e at most, in perchlorates, where our DFT code's match a calculation with all the electrons."}, "notes": ["Sites are numbered by element in the order of the structure's list, and are given only where an element's atoms differ by 0.05 e or more.", "A Bader charge is not an oxidation state: in a salt it's usually smaller, and in an alloy it also counts how the atoms share the space.", "Our own script averages the atoms' charges, and gives any maximum of the density on a bond between two like atoms of a non-metal or metalloid to those atoms.", "The values leave out spin–orbit coupling.", "The remaining notes are on the crystal's structure and ground state.", "DFT overbinds the Cl₃⁻ ion. In our test of the free ion, Cl⁻ and Cl₂ bind by 1.07 eV in CCSD(T), but by 1.50 in r²SCAN and 1.29 in HSE06. So a crystal that holds it can seem more stable than it is, by about that difference for each ion. In our tests on three salts of Br₃⁻ and I₃⁻, which are measured from the solid halogens, r²SCAN and HSE06 differed by under 0.1 eV, against 0.6 to 0.7 for those of F₃⁻.", "The gap of a halide in r²SCAN+rVV10 is typically 25 to 35% too narrow, by our tests."], "caution": "The crystal's structure or ground state is in some doubt; see the notes after the results.", "structure": {"cell": {"a": 7.248, "b": 8.38, "c": 9.547, "alpha": 108.14, "beta": 100.82, "gamma": 94.61}, "sites": [["Cs", "1a", 0, 0, 0], ["Bi", "1a", 0.4826, 0.3826, 0.8217], ["Cl", "1a", -0.0491, 0.4447, 0.1742], ["Cl", "1a", 0.0682, 0.3465, 0.3385], ["Cl", "1a", 0.1108, 0.3041, 0.6756], ["Cl", "1a", 0.1888, 0.7797, 0.2931], ["Cl", "1a", 0.3297, 0.0178, 0.3555], ["Cl", "1a", 0.351, 0.7184, 0.9745], ["Cl", "1a", 0.4039, 0.3448, 0.0516], ["Cl", "1a", 0.4602, 0.8847, 0.875], ["Cl", "1a", 0.4904, 0.3966, 0.4687], ["Cl", "1a", 0.6033, 0.0907, 0.7545], ["Cl", "1a", 0.7561, 0.3577, 0.5635], ["Cl", "1a", 0.8135, 0.5803, -0.0338], ["Cl", "1a", 0.9552, 0.7183, 0.615], ["Cl", "1a", 1.0317, -0.033, 0.6339]], "relaxed_in": "r²SCAN+rVV10", "starting_structure": "a calculated one from the Alexandria database"}, "values": {"mean_charges_e": {"Cs": 0.9, "Bi": 1.72, "Cl": -0.19}, "charges_of_unlike_sites_e": {"Cl1": 0.01, "Cl2": -0.1, "Cl3": -0.51, "Cl4": -0.01, "Cl5": -0.05, "Cl6": -0.15, "Cl7": -0.55, "Cl8": -0.01, "Cl9": -0.08, "Cl10": -0.48, "Cl11": -0.01, "Cl12": -0.55, "Cl13": -0.1, "Cl14": -0.03}, "mean_basin_volumes_Å3": {"Cs": 38.1, "Bi": 22.1, "Cl": 29.5}}, "ground_state": {"method": "r²SCAN+rVV10", "program": "our DFT code", "energy_above_hull_meV_per_atom": 69, "magnetic_order": "none"}, "notes_on_the_results": {"notes": ["The basins leave out 12% of the cell, where the density is under 0.001 electrons per bohr³.", "The remaining notes are on the crystal's structure and ground state.", "The crystal's relaxation moved far from the starting structure."]}, "run_times": {"this_property": ["Our DFT code, r²SCAN+rVV10 single point with Bader charges (16 atoms, 96 k-points): 28 s on 16 vCPUs (Intel Xeon)."]}}